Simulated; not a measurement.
{"formula": "AgCoIO6", "space_group": "C2", "property": "relaxed structure and formation energy", "method": {"name": "r²SCAN", "program": "dft", "known_error": "On oxides and halides in our tests, it missed measured formation enthalpies by 0.07 eV per atom and volumes by 1% on average. Its competing phases and elements may have used any of our builds. Put on one zero, their energies agreed within 0.13 meV per atom in nine of ten, but about one magnetic run in fifty ended in another state."}, "notes": ["A learned potential took the relaxation's first steps, and DFT finished it. No distortion of lower symmetry was looked for, except any that an order of spins or orbitals brings, so the crystal may be unstable against one.", "The values with spin–orbit coupling rest on a further run, with no atom moved and the spins started along c. All the others leave it out.", "The hull is built from a list of measured and predicted phases of these elements, in the same method. Most of those were relaxed by a learned potential and then loosely by DFT, which in a few left the potential's cell as it was.", "In our tests the cohesive energies of 22 transition metals missed by 0.4 eV per atom on average, and a compound carries its elements' errors in proportion.", "A label such as O1 counts that element's sites, in the structure's order.", "Our list of phases has no other structure of this formula, so none was compared.", "Its gap is called direct or indirect in the zone of the magnetic cell, which is 4 times as large as the crystal's primitive cell and folds its bands.", "r²SCAN can choose the wrong magnetic order, or give one to a crystal that really has none."], "caution": "Some of these results are doubtful; see the notes after them.", "structure": {"cell": {"a": 5.035, "b": 8.551, "c": 4.919, "beta": 95.67}, "sites": [["Ag", "2a", 0, 0, 0], ["Co", "2b", 0, 0.3348, 0.5], ["I", "2b", 0, 0.6667, 0.5], ["O", "4c", 0.1099, 0.5001, 0.2872], ["O", "4c", 0.167, 0.189, 0.2813], ["O", "4c", 0.1712, 0.8163, 0.2853]], "relaxed_in": "r²SCAN", "before_relaxation": {"source": "a calculated one from the Alexandria database", "space_group": "P312", "cell": {"a": 5.044, "c": 4.979}, "sites": [["Ag", "1a", 0, 0, 0], ["Co", "1d", "1/3", "2/3", 0.5], ["I", "1f", "2/3", "1/3", 0.5], ["O", "6l", 0.0034, 0.3758, 0.7155]]}}, "values": {"formation_energy_eV_per_atom": -0.545, "energy_above_hull_meV_per_atom": 9, "cohesive_energy_eV_per_atom": 3.42, "band_gap_eV": 0.1, "gap_is_direct": true, "least_direct_gap_eV": 0.1, "density_g_per_cm3": 6.14, "volume_Å3_per_atom": 11.71, "magnetic_order": "antiferromagnetic", "kind_of_order_is_decided_in_this_method": false, "net_moment_μB_per_formula_unit": 0.0, "formation_energy_with_spin_orbit_eV_per_atom": -0.537, "band_gap_with_spin_orbit_eV": 0.09, "dimensions_of_bonding": 3, "is_polar": true, "nearest_neighbours_Å": {"Co–O": 1.87, "I–O": 1.88, "Ag–O": 2.22}, "neighbours": {"Ag": "6 O (2 at 2.22, 2 at 2.24 and 2 at 2.53 Å) [AgO₆ octahedron, uneven bonds, angles 85 to 95°]", "Co": "6 O (2 at 1.87, 2 at 1.88 and 2 at 1.90 Å) [CoO₆ octahedron, angles 81 to 98°]", "I": "6 O (2 at 1.88, 2 at 1.91 and 2 at 1.92 Å) [IO₆ octahedron, angles 80 to 96°]", "O1": "1 Co at 1.87 Å, 1 I at 1.88 Å (Co–O–I 98°) and 1 Ag at 2.53 Å", "O2": "1 Co at 1.90 Å, 1 I at 1.91 Å (Co–O–I 99°) and 1 Ag at 2.24 Å", "O3": "1 Co at 1.88 Å, 1 I at 1.92 Å (Co–O–I 100°) and 1 Ag at 2.22 Å"}, "shortest_distances_of_other_pairs_Å": {"Ag–Co": 3.63}, "lowest_mixture_of_other_formulas": [{"formula": "AgIO3", "space_group": "Pbca", "share_of_atoms": 0.556, "formation_energy_eV_per_atom": -0.319, "structure_is_from": "the Materials Project"}, {"formula": "CoO2", "space_group": "Pnnm", "share_of_atoms": 0.333, "formation_energy_eV_per_atom": -1.12, "structure_is_from": "our own calculations"}, {"formula": "O2", "space_group": "C2/m", "share_of_atoms": 0.111, "formation_energy_eV_per_atom": -0.028, "structure_is_from": "the Materials Project"}], "energy_above_that_mixture_meV_per_atom": 9}, "notes_on_the_results": {"notes": ["The crystal's relaxation began in space group P312 with 9 atoms in the primitive cell, and didn't keep that symmetry.", "Through its 6 O, Ag shares corners with 6 Co and 6 I. Through its 6 O, Co shares edges with 3 I, and corners with 6 Ag. Through its 6 O, I shares edges with 3 Co, and corners with 6 Ag.", "The formation energy is relative to fcc Ag, ferromagnetic fcc Co (lower in r²SCAN than its usual form), solid I₂ and O₂ molecules.", "The magnetic order is undecided, since the lowest states are too close to rank with confidence.", "Spin–orbit coupling changes the gap by at most a third, and on average narrows the direct gaps by under a third of the least one, so the bands are taken not to be inverted by it. Its band edges weren't searched for again with spin–orbit coupling, so its gap with that may be too wide.", "Without a U, the gap in r²SCAN of a compound with moments on an open d shell can be several times too narrow."]}, "run_times": {"relaxation_and_ground_state": ["The learned potential PET-OMat, first guess at the structure, which DFT may not use (9 atoms): 6 s on 4 vCPUs (AMD EPYC).", "r²SCAN single point, 8 runs (9 atoms): from 8 s (6×6×6 k-mesh, light settings) to 23 s (192 k-points, spin-polarised, light settings) on 4 vCPUs (Intel Xeon), summing to 2.1 min.", "r²SCAN single point, 16 runs (spin-polarised): from 10 s (9 atoms, 1,440 k-points) to 6.2 min (36 atoms, 360 k-points) on 16 vCPUs, summing to 13 min.", "r²SCAN relaxation, 8 runs (spin-polarised): from 8 s (9 atoms, 8×8×8 k-mesh, 6 steps) to 2.6 min (18 atoms, 192 k-points, 14 steps) on 16 vCPUs, summing to 8.8 min.", "r²SCAN single point, 5 runs (36 atoms, spin-polarised): from 2.0 min (360 k-points) to 28 min (728 k-points) on 16 vCPUs, summing to 63 min.", "r²SCAN relaxation (36 atoms, 96 k-points, spin-polarised, 8 steps): 5.7 min on 16 vCPUs (Intel Xeon).", "r²SCAN single point with band energies, 4 runs (36 atoms, spin-polarised): from 56 s (45 k-points, bands at 15 k-points) to 5.6 min (360 k-points, bands at 20 k-points) on 16 vCPUs (Intel Xeon), summing to 17 min.", "r²SCAN+SOC single point with band energies (36 atoms, 45 k-points, bands at 15 k-points): 89 s on 16 vCPUs (AMD EPYC).", "Together these used 29 vCPU-hours."]}}